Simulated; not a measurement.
{"formula": "TaPd2Pt4", "space_group": "C2/m", "property": "orbital make-up of the electronic states", "method": {"name": "r²SCAN, with Löwdin's projections of the states", "program": "our DFT code", "known_error": "In our tests on 61 crystals, our DFT code and VASP agreed within 0.05 eV on a centre and 1 point on a share nine times in ten, but another choice of orbitals often changes a share by 10 to 60% of itself, and typically moves a centre by 0.1 eV, or by 0.3 for an early metal's d and 0.7 for a metal's p."}, "notes": ["Our DFT code projects the states on free atoms' orbitals, made orthogonal by Löwdin's method, and our own script averages over energy, so counts and shares are approximate.", "A shell's centre is the mean energy of the middle 80% of its filled states, over all its element's atoms, and its marks are the means around their 10% and 90% points. Its count includes its share of the bonds, so a formally empty shell has one too.", "Energies are from the Fermi level, and states are counted down to −12 eV, or −17 for Ta 5d. A shell may have gaps between its marks, so its centre is a mean and needn't be a level. Weight in a distant band can pull a mark far out, and the centre too.", "Densities of states are of both spins, and are converged to about 5%, except beside narrow peaks and in dips. Those at the Fermi level are averaged over about 0.1 eV, so beside a steep edge they take in its tail.", "The rest of the states lies in shells that aren't named, such as most elements' outer s, or in no orbital, as between the atoms. Most metals' empty p shells aren't projected on, so their neighbours' counts and shares take in part of that weight.", "These states are calculated without spin–orbit coupling, which would split Pt 5d and Ta 5d."], "values": {"filled_shells": {"Ta 5d": {"electrons_per_atom": 3.7, "centre_eV": -3.63, "lower_mark_eV": -6.1, "upper_mark_eV": -0.9}, "Pd 4d": {"electrons_per_atom": 9.2, "centre_eV": -3.41, "lower_mark_eV": -5.7, "upper_mark_eV": -1.1}, "Pt 5d": {"electrons_per_atom": 8.9, "centre_eV": -3.47, "lower_mark_eV": -6.0, "upper_mark_eV": -0.9}}, "states_at_the_fermi_level_per_eV_per_atom": 0.71, "mean_states_per_eV_per_atom_in_ranges_from_the_fermi_level": {"−1.5 to 0 eV": 1.0, "−0.3 to 0 eV": 0.64, "0 to 0.3 eV": 0.71, "0 to 1.5 eV": 0.47}, "shares_at_the_fermi_level_percent": {"Pt 5d": 55, "Pd 4d": 16, "Ta 5d": 13, "the rest": 16}, "states_at_the_fermi_level_per_eV_per_atom_of_its_element": {"Ta 5d": 0.65, "Pd 4d": 0.41, "Pt 5d": 0.68}}, "structure": {"cell": {"a": 8.866, "b": 3.919, "c": 6.241, "beta": 98.31}, "sites": [["Ta", "2a", 0, 0, 0], ["Pd", "4i", 0.2854, 0, 0.8637], ["Pt", "4i", 0.1459, 0, 0.4204], ["Pt", "4i", 0.4332, 0, 0.2823]], "relaxed_in": "r²SCAN", "starting_structure": "a calculated one from the Alexandria database"}, "ground_state": {"method": "r²SCAN", "program": "our DFT code", "energy_above_hull_meV_per_atom": 59, "magnetic_order": "none"}, "notes_on_the_results": {"notes": ["Within 1.5 eV of the Fermi level the density of states, per eV and atom and averaged over about 0.1 eV, is highest (1.28) at −1.25 eV. Within 1.5 eV of the Fermi level it is lowest (0.26) at +1.10 eV."]}, "run_times": {"this_property": ["Our DFT code, r²SCAN single point with density of states (7 atoms, 600 k-points, 3,564-point k-mesh for the density of states): 42 s on 16 vCPUs (AMD EPYC)."]}}